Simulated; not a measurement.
{"formula": "KBeF3", "space_group": "P2_12_12_1", "property": "effective masses", "method": {"name": "r²SCAN without spin–orbit coupling or phonons, as the bare bands' conductivity masses, averaged over each edge's carriers at 300 K", "program": "The DFT code and BoltzTraP2 26.3.1", "known_error": "We have no test on bands as narrow as its holes', whose masses depend strongly on the functional, and whose real carriers often hop as small polarons, while in our tests the electrons' masses of 12 semiconductors were 8% off HSE06's."}, "notes": ["A carrier's mass is the harmonic mean over directions.", "The distance to the next band is the least at one k-point, among the states within 0.1 eV of the edge.", "Coordinates of k are in the reciprocal axes of the conventional cell.", "The remaining notes are on the crystal's structure and ground state.", "The gap of a halide in r²SCAN is typically 25 to 35% too narrow, by our tests."], "structure": {"cell": {"a": 4.463, "b": 5.442, "c": 11.956}, "sites": [["K", "4a", 0.2252, 0.1843, 0.3593], ["Be", "4a", 0.1607, 0.7976, 0.5711], ["F", "4a", 0.1892, 0.2834, 0.9558], ["F", "4a", 0.2318, 0.6146, 0.6621], ["F", "4a", 0.2346, 0.0641, 0.5939]], "relaxed_in": "r²SCAN", "starting_structure": "a calculated one from the Materials Project"}, "values": {"electron_mass_mₑ": 0.62, "electron_masses_by_direction_mₑ": {"along c": 0.6, "along b": 0.63, "along a": 0.64}, "electron_density_of_states_mass_mₑ": 0.62, "effective_density_of_conduction_states_at_300_K_per_cm3": 1.2e+19, "conduction_bottom_at": "Γ", "distance_to_the_next_conduction_band_eV": 0.83, "hole_mass_mₑ": 16, "hole_masses_by_direction_mₑ": {"along b": 9.7, "along a": 18, "along c": 33}, "hole_density_of_states_mass_mₑ": 20, "effective_density_of_valence_states_at_300_K_per_cm3": 2.2e+21, "valence_top_at": "near k = (0.43, 0, 0)", "distance_to_the_next_valence_band_eV": 0.0}, "ground_state": {"method": "r²SCAN", "program": "dft", "energy_above_hull_meV_per_atom": 0, "magnetic_order": "none"}, "run_times": {"this_property": ["r²SCAN single point with band energies, 5 runs (20 atoms, 40 k-points): from 17 s (bands at 137 k-points) to 29 s (bands at 320 k-points) on 16 vCPUs (AMD EPYC), summing to 1.8 min.", "r²SCAN single point with band energies (20 atoms, 40 k-points, bands at 26 k-points): 37 s on 4 vCPUs (Intel Xeon).", "BoltzTraP2, band interpolation and Boltzmann transport (20 atoms, 14 bands, 286 irreducible k-points): 19 s on 4 vCPUs (AMD EPYC).", "Together these used 33 vCPU-minutes."]}}